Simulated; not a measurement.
{"formula": "AgCuCdSiSe4", "space_group": "I-4", "property": "surface energy and band edges", "of": {"face": "(0 0 1)", "terminations": ["Ag (out of AgCu), with 2 Se at 1.43 Å beneath it as cut", "Cu (out of AgCu), with 2 Se at 1.42 Å beneath it as cut"]}, "method": {"name": "r²SCAN on a slab, with HSE06 for the band edges that are marked so", "program": "dft", "known_error": "In our tests on ten faces, ionisation energies were on average 0.4 eV off in HSE06 and 0.8 in r²SCAN, and up to 1.1 and 1.7 too low (MgO), and seven faces' affinities 0.3 and 0.4 eV off on average, and up to 0.9 and 1.2; the surface energy is untested."}, "notes": ["The cut shares one plane's atoms unevenly between the two sides, and a face that ends in a whole plane can have very different values.", "The cut breaks 5.9 Ag–Se (2.63 Å) and 5.9 Cu–Se (2.41 Å) bonds per nm², for the two new faces together.", "The slab's two sides differ, so its energy and stress are their means, and any pair of numbers is in the order of the terminations.", "The slab is bare and stoichiometric. A learned potential (PET-OMat) chose its cut and starting positions, from which r²SCAN relaxed it, with its middle held. A reconstruction may have been missed.", "The remaining notes are on the crystal's structure and ground state.", "r²SCAN puts Cu's and Ag's filled d levels too high, so such a compound's gap is typically 0.6 to 1.1 eV too narrow, and can close."], "caution": "Some of these results are doubtful; see the notes after them.", "values": {"mean_surface_energy_J_per_m2": 0.26, "ionisation_energy_eV": [4.82, 5.04], "electron_affinity_eV": [4.16, 4.38], "ionisation_energy_hse06_eV": [5.3, 5.53], "electron_affinity_hse06_eV": [3.93, 4.16], "mean_tensile_surface_stress_averaged_over_directions_N_per_m": 0.2, "outer_atoms_move_out_from_slab_middle_A": [{"Ag": -1.06}, {"Cu": -1.29}]}, "structure": {"cell": {"a": 5.832, "c": 11.269}, "sites": [["Ag", "2a", 0, 0, 0], ["Cu", "2b", 0, 0, 0.5], ["Cd", "2c", 0, 0.5, 0.25], ["Si", "2d", 0, 0.5, 0.75], ["Se", "8g", 0.2054, 0.2622, 0.6265]], "relaxed_in": "r²SCAN", "starting_structure": "a calculated one from the Open Quantum Materials Database", "slab": {"atoms": 32, "thickness_A": 22.5, "surface_cell": {"a": 5.83, "b": 5.83, "gamma": 90.0}}}, "ground_state": {"method": "r²SCAN", "program": "dft", "energy_above_hull_meV_per_atom": 12, "magnetic_order": "none"}, "notes_on_the_results": {"notes": ["Relaxing moves Cu atoms by up to 1.3 Å, so the values are of a face that has rearranged, and may no longer end as it was cut."]}, "run_times": {"this_property": ["The learned potential PET-OMat, first guess at the structure, which DFT may not use (8 atoms): 12 s on 4 vCPUs (Intel Xeon).", "The learned potential PET-OMat, screening and relaxations of candidate slabs, 3 runs (at most 128 atoms): from 64 s (1 face) to 3.6 min (14 faces) on 16 vCPUs, summing to 6.2 min.", "r²SCAN single point, 18 runs: from 19 s (32 atoms, 6 k-points, cell with vacuum) to 7.2 min (96 atoms, 25 k-points, cell with vacuum) on 16 vCPUs (AMD EPYC), summing to 32 min.", "r²SCAN single point, 3 runs: from 29 s (8 atoms, 150 k-points) to 35 s (8 atoms, 165 k-points) on 4 vCPUs (AMD EPYC), summing to 99 s.", "r²SCAN relaxation in a fixed cell, 6 runs (cell with vacuum): from 30 s (24 atoms, 16 k-points, 5 steps) to 4.2 min (64 atoms, 12 k-points, 8 steps) on 16 vCPUs (AMD EPYC), summing to 12 min.", "r²SCAN single point with band energies, 3 runs (cell with vacuum): from 84 s (32 atoms, 25 k-points, bands at 38 k-points) to 4.0 min (64 atoms, 15 k-points, bands at 17 k-points) on 16 vCPUs (AMD EPYC), summing to 8.2 min.", "r²SCAN single point with band energies, 2 runs (8 atoms, bands at 1 k-point): 9 s (75 k-points) and 11 s (5×5×5 k-mesh) on 4 vCPUs (AMD EPYC).", "HSE06 single point with band energies (8 atoms, 75 k-points, bands at 1 k-point): 32 s on 16 vCPUs (AMD EPYC).", "HSE06 single point, 2 runs (cell with vacuum): 8.8 min (24 atoms, 9 k-points) and 23 min (32 atoms, 6 k-points) on 16 vCPUs (AMD EPYC).", "HSE06 single point (48 atoms, 6 k-points, cell with vacuum): 38 min on 32 vCPUs (AMD EPYC).", "Together these used 44 vCPU-hours.", "These runs were for 4 cuts of its faces together."]}}